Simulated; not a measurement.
{"formula": "Pd2PtGa2", "space_group": "Cmc2_1", "property": "relaxed structure and formation energy", "method": {"name": "r²SCAN", "program": "our DFT code", "known_error": "On alloys and other crystals with few anions or none in our tests, it missed measured formation enthalpies by 0.05 eV per atom and volumes by 1.5% on average. Its competing phases and elements may have used any of our builds. Put on one zero, their energies agreed within 0.13 meV per atom in nine of ten, but about one magnetic run in fifty ended in another state."}, "notes": ["A learned potential took the relaxation's first steps, and DFT finished it. No distortion of lower symmetry was looked for, except any that an order of spins or orbitals brings, so the crystal may be unstable against one.", "The values with spin–orbit coupling rest on a further run, with no atom moved. All the others leave it out. In our tests on six compounds, our DFT code and VASP differed by 0.01 eV per atom on average in the coupling's effect on the formation energy.", "The hull is built from a list of measured and predicted phases of these elements, in the same method. Most of those were relaxed by a learned potential and then loosely by DFT, which in a few left the potential's cell as it was.", "In our tests the cohesive energies of 22 transition metals missed by 0.4 eV per atom on average, and a compound carries its elements' errors in proportion.", "The states at the Fermi level are averaged over about 0.1 eV.", "A label such as Pd1 counts that element's sites, in the structure's order.", "The formation energy is relative to fcc Pd (ferromagnetic in r²SCAN, unlike the real metal; the moments lower that metal by about 10 meV per Pd atom), fcc Pt and α-Ga.", "Our list of phases has no other structure of this formula, so none was compared."], "structure": {"cell": {"a": 4.056, "b": 13.759, "c": 5.401}, "sites": [["Pd", "4a", 0, 0.0227, 0], ["Pd", "4a", 0, 0.1784, 0.3773], ["Pt", "4a", 0, 0.3792, 0.2144], ["Ga", "4a", 0, 0.2058, 0.9005], ["Ga", "4a", 0, 0.4319, 0.7557]], "relaxed_in": "r²SCAN", "before_relaxation": {"source": "a calculated one from the Alexandria database", "space_group": "Cmc2_1", "cell": {"a": 4.09, "b": 13.909, "c": 5.452}, "sites": [["Pd", "4a", 0, 0.0222, 0], ["Pd", "4a", 0, 0.179, 0.3795], ["Pt", "4a", 0, 0.38, 0.2148], ["Ga", "4a", 0, 0.2059, 0.8997], ["Ga", "4a", 0, 0.4306, 0.7544]]}}, "values": {"formation_energy_eV_per_atom": -0.615, "energy_above_hull_meV_per_atom": 55, "cohesive_energy_eV_per_atom": 4.53, "band_gap_eV": 0.0, "states_at_fermi_level_per_eV_per_atom": 0.32, "unenhanced_sommerfeld_coefficient_mJ_per_K2_per_mol_of_atoms": 0.74, "density_g_per_cm3": 12.06, "volume_Å3_per_atom": 15.07, "magnetic_order": "none", "formation_energy_with_spin_orbit_eV_per_atom": -0.599, "band_gap_with_spin_orbit_eV": 0.0, "states_at_fermi_level_with_spin_orbit_per_eV_per_atom": 0.31, "dimensions_of_bonding": 3, "is_polar": true, "nearest_neighbours_Å": {"Pd–Ga": 2.53, "Pt–Ga": 2.55}, "neighbours": {"Pd1": "5 Ga (2 at 2.53, 1 at 2.58 and 2 at 2.72 Å), 4 Pd (2 at 2.77, 1 at 2.85 and 1 at 2.96 Å) and 4 Pt (2 at 2.88 and 2 at 3.06 Å)", "Pd2": "6 Ga at 2.58 to 2.85 Å, 3 Pt (2 at 2.84 and 1 at 2.90 Å) and 2 Pd at 2.85 and 2.96 Å", "Pt": "6 Ga (4 at 2.55 to 2.61 and 2 at 2.93 to 3.01 Å) and 7 Pd at 2.84 to 3.06 Å", "Ga1": "3 Pt (2 at 2.55 and 1 at 2.93 Å), 5 Pd (3 at 2.58, 1 at 2.60 and 1 at 2.85 Å) and 1 Ga at 3.21 Å", "Ga2": "6 Pd (2 at 2.53, 2 at 2.62 and 2 at 2.72 Å), 3 Pt (1 at 2.58, 1 at 2.61 and 1 at 3.01 Å) and 5 Ga (1 at 3.21, 2 at 3.29 and 2 at 3.37 Å)"}, "lowest_mixture_of_other_formulas": [{"formula": "Pd2Ga", "space_group": "Pnma", "share_of_atoms": 0.6, "formation_energy_eV_per_atom": -0.645, "structure_is_from": "the Materials Project"}, {"formula": "PtGa", "space_group": "P6_3/mmc", "share_of_atoms": 0.4, "formation_energy_eV_per_atom": -0.708, "structure_is_from": "Alexandria"}], "energy_above_that_mixture_meV_per_atom": 55}, "notes_on_the_results": {"notes": ["No lower state came from starting with parallel spins."]}, "run_times": {"relaxation_and_ground_state": ["The learned potential PET-MAD, first guess at the structure, which DFT may not use (10 atoms): 13 s on 4 vCPUs (AMD EPYC).", "Our DFT code, r²SCAN single point, 5 runs (10 atoms): from 16 s (72 k-points, spin-polarised) to 49 s (576 k-points) on 4 vCPUs (AMD EPYC), summing to 2.5 min.", "Our DFT code, r²SCAN relaxation (10 atoms, 240 k-points, 5 steps): 14 s on 16 vCPUs (AMD EPYC).", "Our DFT code, r²SCAN single point with band energies (10 atoms, 320 k-points, bands at 261 k-points): 26 s on 16 vCPUs (AMD EPYC).", "Our DFT code, r²SCAN single point with density of states (10 atoms, 144 k-points, 1,152-point k-mesh for the density of states): 12 s on 16 vCPUs (AMD EPYC).", "Our DFT code, r²SCAN+SOC single point with density of states (10 atoms, 144 k-points, 1,152-point k-mesh for the density of states): 44 s on 16 vCPUs (AMD EPYC).", "Together these used 37 vCPU-minutes."]}}